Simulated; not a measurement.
{"formula": "CsNbB2O6", "space_group": "Pmn2_1", "property": "point defect", "of": {"defect": "W on Nb's site"}, "method": {"name": "r²SCAN supercell at one k-point, searched from several starting structures in PBEsol, relaxed in VASP, given its energies by single points in our DFT code, corrected for its size, and set against HSE06's band edges", "program": "VASP 6.6.1 for the supercells' structures, with our DFT code for their energies, our DFT code for the band edges and the permittivity, and pydefect 0.10.1 for the correction", "known_error": "Twenty donors' levels were 0.15 eV from measured ones on average, but the seven deeper than 0.1 eV were 0.4 off and the worst 1.4; formation energies were 0.5 eV off for Schottky and Frenkel pairs, nearly all in halides, and a like calculation of neutral oxygen vacancies was 0.8 eV off. All those tests but the oxygen vacancies' had VASP's energies for the supercells, and not our DFT code's. The cells weren't relaxed again in our DFT code, which would usually change the energies only slightly. A capture's relaxation and emission peak are more sensitive to that."}, "notes": ["Charges from +1 to −1 were calculated, in a supercell of 80 atoms whose images lie 11.0 Å apart. There, at one mean-value k-point, away from Γ, VASP relaxed eleven defect structures with PBEsol, and then, with r²SCAN, the best at each charge that the defect held. A relaxation stops, often at its first step in the second functional, once it is predicted to gain under 4 meV more in the first or 8 meV in the second, and that gain is counted. One that runs out of steps may have up to 50 meV left. The size correction (after Kumagai and Oba) uses a static permittivity of 8.4 to 10.6 by axis.", "Where W has a partly filled d or f shell, its levels are less sure, since r²SCAN misplaces such a shell.", "Spin–orbit coupling is left out, though it is strong in the 5d shell of W, so any level or spin that involves that shell is less sure.", "The remaining notes are on the crystal's structure and ground state.", "In a wide-gap oxide of Ti, V, Nb, Ta, Mo or W, the gap in r²SCAN is typically 0 to 15% below the measured edge of absorption, by our tests."], "caution": "Some of these results are doubtful; see the notes after them.", "values": {"host_band_gap_eV": 4.82, "stable_charges": [1, 0, -1], "transition_levels": [{"charges": "+1/0", "above_valence_band_eV": 4.11, "below_conduction_band_eV": 0.71}, {"charges": "0/-1", "above_valence_band_eV": 4.41, "below_conduction_band_eV": 0.41}], "formation_energy_with_fermi_level_at_valence_band_top_eV": {"+1": -3.25, "0": 0.86, "-1": 5.27}, "formation_energy_with_fermi_level_in_mid_gap_eV": -0.84, "growth_for_these_energies": {"favours_the_defect": "most", "chemical_potentials_from_elements_at_0_K_eV": {"W": 0.0, "Nb": -2.31}, "in_equilibrium_with": ["elemental W", "solid CsB₃O₅ from the Materials Project", "solid CsW₃O₉ from the Materials Project", "solid Cs₂WO₄ from the Materials Project"]}, "unpaired_electrons": {"+1": 0, "0": 1, "-1": 2}, "capture_of_a_carrier": {"charge_before": 0, "captures": "hole", "zero_phonon_line_eV": 4.11, "relaxation_energy_eV": null, "mean_phonon_energy_meV": null, "huang_rhys_factor": null, "classical_barrier_to_nonradiative_capture_eV": null, "emission_peak_if_radiative_eV": null, "emission_width_at_300_K_eV": null}}, "structure": {"cell": {"a": 7.579, "b": 3.996, "c": 9.766}, "sites": [["Cs", "2a", 0, 0.0305, 0], ["Nb", "2a", 0, 0.3859, 0.3897], ["B", "4b", 0.1632, 0.5111, 0.678], ["O", "2a", 0, 0.5346, 0.7439], ["O", "2a", 0, 0.937, 0.3889], ["O", "4b", 0.1765, 0.4408, 0.5429], ["O", "4b", 0.191, 0.4346, 0.2551]], "relaxed_in": "r²SCAN", "starting_structure": "a measured one from the Crystallography Open Database"}, "ground_state": {"method": "r²SCAN", "program": "our DFT code", "energy_above_hull_meV_per_atom": 0, "magnetic_order": "none"}, "notes_on_the_results": {"notes": ["Aligned by the mean electrostatic potential, HSE06's valence-band top lies 0.74 eV below r²SCAN's, and its conduction-band bottom 0.27 eV above r²SCAN's, whose gap is 3.81 eV with the supercell's settings. Unless it is said below, a deep level stays put while those edges move, so its depth changes by that edge's shift.", "The formation energies and levels are from single points in our DFT code with r²SCAN, at the same k-point, on the structures that VASP relaxed: the perfect cell's and the defect's at charges of +1, 0 and −1. The elements' energies are our DFT code's too, as the chemical potentials are. The structures, the spins, the orbitals that decide which states count and the relaxation that follows a capture are VASP's. So are r²SCAN's own gap and band edges above, and the energy by which the perfect crystal traps a carrier, which therefore compares only roughly with the energies here.", "At a charge of +1, it has 6 O at 1.76 to 2.03 Å, where Nb had 6 O at 1.79 to 2.20 Å. At a charge of 0, with one unpaired electron and 72% of the atoms' spin on one W and one Nb, it has 6 O at 1.84 to 2.02 Å, where Nb had 6 O at 1.79 to 2.20 Å. At a charge of −1, with two unpaired electrons and 62% of the atoms' spin on one W, it has 6 O at 1.95 to 2.02 Å, where Nb had 6 O at 1.79 to 2.20 Å.", "At a charge of 0 the defect can capture a hole from the valence-band top, which frees 4.11 eV. The energy that the atoms then give to phonons is too sensitive to the small forces that were left on the initial structure, so it isn't given, and nor is what follows from it. Any error in HSE06's gap passes into these energies. Transitions within W's own d or f shells weren't calculated. The hole is taken from its band's edge, though by this method it first traps itself in this crystal, by 0.85 eV, which would lower the zero-phonon line by as much.", "O₂ is taken as no richer than at 1000 K and 1 bar, and all else is at 0 K. With the Fermi level less than 3.25 eV above the valence-band top its energy is below zero, so it would form until it had pushed the Fermi level back.", "By this method, the last electron at a charge of −1 is bound hardly more deeply, if at all, than one that traps itself in the perfect crystal, which gains 0.27 eV with its self-interaction avoided. So it may belong or pass to the host, and that charge may not be stable. Each charge's spin was chosen at a k-point that splits degenerate levels, and in PBEsol unless another came close there, so a higher one may be the true one. Only the nearest neighbours are listed, so longer bonds may be left out. In such a compound of Nb, HSE06's gap may be too wide as well as too narrow, and the levels' depths err with it. The edges' error also passes into the formation energies of charged states, and of those with a shallow or localised carrier."]}, "run_times": {"this_property": ["Our DFT code, r²SCAN single point, 5 runs: from 16 s (20 atoms, 36 k-points) to 2.3 min (80 atoms, 1 k-point, spin-polarised) on 4 vCPUs (Intel Xeon), summing to 5.0 min.", "Our DFT code, HSE06 single point with band energies (20 atoms, 20 k-points, bands at 4 k-points): 45 s on 16 vCPUs (AMD EPYC).", "Our DFT code, r²SCAN single point with band energies (20 atoms, 72 k-points, bands at 4 k-points): 23 s on 4 vCPUs (AMD EPYC).", "Our DFT code, r²SCAN DFPT Γ-point phonons, permittivity and Born charges with their ground state (20 atoms, 36 k-points, further k-points of its own for the field's response): 57 s on 16 vCPUs (AMD EPYC).", "pydefect, finite-size charge corrections, 13 runs: 2 to 3 s each on 4 vCPUs (AMD EPYC), summing to 30 s.", "Its runs, timed or not, include those on the perfect crystal, and any on an element, but not those behind its hull of competing phases."]}}